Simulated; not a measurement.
{"formula": "BaLa2PdO5", "space_group": "P4/mbm", "property": "large polarons", "method": {"name": "r²SCAN, by Fröhlich's model and Feynman's solution of it, from the band masses, the Born charges and the vibrations at Γ", "program": "dft", "known_error": "In our tests on six simple semiconductors and halides, the electrons' coupling lay within 20% of the value that follows from measurements in five (listed by Devreese, arXiv:cond-mat/0004497) and was half of it in CuCl (whose measured phonon we took from memory), and holes, edges of d or f bands and compounds of Pb, Bi or Po weren't tested."}, "notes": ["Masses are in electron masses, at the polar phonons' energy from each band edge, and α is the Fröhlich coupling. The model leaves out short-range forces, which can trap a carrier whatever its α.", "Here k is in the reciprocal vectors of the cell that is given.", "The remaining notes are on the crystal's structure and ground state.", "In our tests on compounds of Rh, Ir, Pd, Pt or Au with oxygen or a halogen, the gap in r²SCAN was typically 30 to 50% narrower than HSE06's, which may itself be too wide."], "values": {"electron_frohlich_coupling": null, "electron_polaron_binding_meV": null, "electron_polaron_mass_m_e": null, "hole_frohlich_coupling": 6.2, "hole_polaron_binding_meV": null, "hole_polaron_mass_m_e": null, "mean_longitudinal_polar_phonon_meV": 46}, "structure": {"cell": {"a": 6.886, "c": 5.939}, "sites": [["Ba", "2a", 0, 0, 0], ["La", "4h", 0.1747, 0.6747, 0.5], ["Pd", "2d", 0, 0.5, 0], ["O", "2b", 0, 0, 0.5], ["O", "8k", 0.3581, 0.8581, 0.2448]], "relaxed_in": "r²SCAN", "starting_structure": "a calculated one from the Open Quantum Materials Database"}, "ground_state": {"method": "r²SCAN", "program": "dft", "energy_above_hull_meV_per_atom": 0, "magnetic_order": "none"}, "notes_on_the_results": {"notes": ["ε∞ is 5.24 and ε₀ is 29.3, and 1/ε∞ − 1/ε₀, as a mean over directions, is 0.157. The longitudinal polar modes that screen most lie between 20 and 82 meV. One mean stands for them only roughly.", "Electrons, at a point near k = (0.27, 0.26, 0.43): the conductivity mass is 7.2, and α uses ⟨√m⟩² = 9.8. Summed over the polar modes, α is 8.68, and with a mean phonon of 46 meV the length √(ħ/2mω) is 2.9 Å. The polaron is bound by 502 meV, and its mass is 1200. With the band's anisotropy, the coupling adds to the polaron's mass, to first order, as α = 15.38 would in a round band. By direction and band, the masses run from about 1.3 to 66 or more, so one mass stands for them only roughly. The polaron's binding and mass are unsure, since so strongly coupled a carrier may well trap itself and hop, which a large polaron's model doesn't describe. None of these numbers for the electrons counts as a value, since in some directions their band turns back short of the energy at which its mass is fitted, so that the fitted masses jump from one direction to the next, and since in r²SCAN another valley at Γ, or a flat stretch of the band, lies within 0.05 eV of their edge, and the model leaves that out.", "Holes, at Z: the conductivity mass is 3.6, and α uses ⟨√m⟩² = 4.9. Summed over the polar modes, α is 6.20, and with a mean phonon of 47 meV the length √(ħ/2mω) is 4.1 Å. The polaron is bound by 325 meV, and its mass is 48. With the band's anisotropy, the coupling adds to the polaron's mass, to first order, as α = 8.50 would in a round band. By direction and band, the masses run from about 2.2 to 28 or more, so one mass stands for them only roughly. The polaron's binding and mass count as no value, since so strongly coupled a carrier may well trap itself and hop, which a large polaron's model doesn't describe. Another valley at M, 0.11 eV further from the gap, is left out.", "Each band within 0.12 eV of an edge is calculated out to 0.4 Å⁻¹ from it, and interpolated smoothly between the calculated directions. The conductivity mass is from the carriers' mean squared speed in those bands, by Boltzmann's weights. Their kT is set to two fifths of the phonons' energy, so that a parabolic band's current would be carried at that energy.", "For the coupling and the range of masses, a band is taken as a parabola in each direction, which understates α and the polaron's mass where it flattens further out. Where it doesn't reach the phonons' energy, the parabola is fitted where it comes nearest to that, and is rough. In the coupling, a split-off band counts by its Boltzmann factor at 300 K, or is left out if it's over 0.04 eV away and flat in some direction. A polaron's mass is the conductivity mass times the factor that Feynman's whole solution gives for the ellipsoid that best fits its band."]}, "run_times": {"this_property": ["r²SCAN DFPT Γ-point phonons, permittivity and Born charges with their ground state (18 atoms, 48 k-points, further k-points of its own for the field's response): 34 s on 16 vCPUs (AMD EPYC).", "r²SCAN single point with band energies, 2 runs (18 atoms, 36 k-points): 9 s (bands at 49 k-points) and 28 s (bands at 393 k-points) on 16 vCPUs (AMD EPYC).", "r²SCAN single point with band energies, 28 runs (18 atoms, 36 k-points): from 9 s (bands at 1 k-point) to 47 s (bands at 10 k-points) on 4 vCPUs, summing to 7.8 min.", "Together these used 50 vCPU-minutes."]}}